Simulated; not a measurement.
{"formula": "YbPd2Si2", "space_group": "I4/mmm", "property": "surface energy and work function", "of": {"face": "(1 0 1)", "terminations": ["Yb, with Pd at 0.95 Å beneath it as cut", "Pd, with Si at 0.50 Å beneath it as cut"]}, "method": {"name": "r²SCAN on a slab", "program": "dft", "known_error": "In our r²SCAN tests on four faces of Fe and Ni, work functions were 0.25 to 1.0 eV too low, and Fe's mean surface energy matched measurement; other magnets' are untested."}, "notes": ["The slab was started in the crystal's magnetic order, and no other was tried at the face.", "The surface stress is rough: in our test on one face of a metal, it went from 0.8 to 1.9 N/m with the mesh and the thickness.", "The cut breaks 18.0 Yb–Pd (3.23 Å), 18.0 Yb–Si (3.15 Å), 9.0 Pd–Pd (2.93 Å) and 9.0 Pd–Si (2.45 Å) bonds per nm², for the two new faces together.", "The slab's two sides differ, so its energy and stress are their means, and any pair of numbers is in the order of the terminations.", "The slab is bare and stoichiometric. A learned potential (PET-OMat) chose its cut and starting positions, from which r²SCAN relaxed it, with its middle held. A reconstruction may have been missed, and no other thickness was tried.", "The values leave out spin–orbit coupling.", "The remaining notes are on the crystal's structure and ground state.", "r²SCAN binds trivalent Yb too weakly, by about 0.6 eV for each Yb atom beyond its usual error, and divalent YbCl₂ by 0.4, in our tests against measurement. It also puts Yb's filled 4f levels too high, which narrows the gap of a compound of divalent Yb or closes it."], "caution": "The crystal's structure or ground state is in some doubt; see the notes after the results.", "structure": {"cell": {"a": 4.141, "c": 9.893}, "sites": [["Yb", "2a", 0, 0, 0], ["Pd", "4d", 0, 0.5, 0.25], ["Si", "4e", 0, 0, 0.3822]], "relaxed_in": "r²SCAN", "starting_structure": "a calculated one from the Materials Project", "slab": {"atoms": 15, "thickness_A": 11.5, "surface_cell": {"a": 4.14, "b": 5.75, "gamma": 111.1}}}, "values": {"mean_surface_energy_J_per_m2": 1.46, "work_function_eV": [2.49, 4.89], "mean_tensile_surface_stress_averaged_over_directions_N_per_m": 0.6, "outer_atoms_move_out_from_slab_middle_A": [{"Yb": -0.25}, {"Pd": -0.26}]}, "ground_state": {"method": "r²SCAN", "program": "dft", "energy_above_hull_meV_per_atom": 0, "magnetic_order": "ferromagnetic", "kind_of_order_is_decided_in_this_method": false}, "notes_on_the_results": {"notes": ["Another cut of this face gives 1.44 J/m².", "The remaining notes are on the crystal's structure and ground state.", "The magnetic order is undecided, since the lowest states are too close to rank with confidence. DFT often gives a metal weak moments that the real one lacks, so this one's may not be real."]}, "run_times": {"this_property": ["The learned potential PET-OMat, first guess at the structure, which DFT may not use (5 atoms): 7 s on 4 vCPUs (AMD EPYC).", "The learned potential PET-OMat, screening and relaxations of candidate slabs, 4 runs (at most 96 atoms): from 34 s (1 face) to 3.1 min (12 faces) on 16 vCPUs (AMD EPYC), summing to 5.0 min.", "r²SCAN relaxation in a fixed cell, 6 runs (spin-polarised, cell with vacuum, 5 steps): from 39 s (15 atoms, 81 k-points) to 2.1 min (30 atoms, 49 k-points) on 16 vCPUs (AMD EPYC), summing to 8.6 min.", "r²SCAN single point, 12 runs (spin-polarised): from 10 s (5 atoms, 14×14×14 k-mesh) to 3.1 min (30 atoms, 100 k-points, cell with vacuum) on 16 vCPUs (AMD EPYC), summing to 15 min.", "Together these used 7.6 vCPU-hours.", "These runs were for 6 cuts of its faces together."]}}